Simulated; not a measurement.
{"material": "amorphous Zr₆₄Ta₃₆ oxide", "nominal_atomic_percent": {"O": 68.55, "Ta": 11.32, "Zr": 20.13}, "how_its_cells_were_made": "The learned potential PET-MAD-S 1.6 cooled 6 melts of about 101 atoms (starting temperature 4200 to 4500 K) at 93 to 98 K/ps, with its pressure corrected to DFT's, to 45% of their starting temperature, and then to 300 K in a few ps. VASP, in r²SCAN+rVV10 without spin, then relaxed each glass's atoms and volume at 0 K. Springs kept the hot anions from pairing. So fast a quench leaves more disorder than a real glass has, and the composition may really crystallise or unmix.", "cell": "Number 6 of 6. One cell's values scatter about the glass's.", "atoms_in_the_cell": {"O": 67, "Ta": 10, "Zr": 21}, "structure": {"method": "A learned potential's quench, last relaxed in r²SCAN+rVV10 by our DFT code.", "cubic_cell_side_angstrom": 10.746, "positions_angstrom": {"O": [[5.45, 3.18, 0.42], [0.68, 0.99, 4.14], [9.54, 3.24, 0.52], [4.51, 2.58, 3.43], [3.95, 8.55, 5.3], [7.35, 0.73, 10.25], [7.55, 3.98, 9.74], [0.27, 8.58, 7.84], [9.37, 6.59, 9.58], [9.99, 1.99, 6.34], [1.24, 4.86, 0.64], [7.08, 8.05, 1.5], [1.71, 3.48, 6.48], [1.47, 6.39, 9.01], [1.4, 10.18, 2.17], [1.58, 9.6, 5.29], [6.63, 9.92, 3.4], [7.39, 3.29, 6.73], [0.49, 1.68, 1.72], [3.81, 5.07, 3.49], [7.13, 0.68, 7.32], [8.96, 5.63, 1.05], [6.63, 6.44, 10.42], [5.18, 3.01, 8.54], [8.39, 6.37, 7.24], [10.5, 5.37, 3.17], [6.58, 5.8, 2.6], [4.48, 5.48, 0.83], [5.32, 10.65, 5.57], [9.05, 9.56, 1.61], [2.73, 7.34, 0.95], [5.07, 3.83, 5.89], [7.21, 3.54, 2.34], [3.63, 1.57, 6.03], [1.95, 3.1, 3.31], [10.37, 4.21, 8.57], [4.67, 0.52, 9.05], [5.24, 9.22, 0.31], [10.16, 9.33, 4.14], [6.69, 1.73, 4.75], [1.16, 0.52, 7.01], [6.13, 8.83, 8.13], [9.46, 3.22, 3.32], [4.78, 7.65, 2.73], [8.16, 8.9, 9.84], [4.23, 7.12, 9.76], [10.18, 0.65, 9.02], [8.93, 0.64, 4.52], [7.41, 8.36, 5.46], [8.32, 1.1, 1.87], [2.02, 7.34, 3.66], [8.67, 7.02, 3.34], [3.03, 5.71, 5.8], [3.37, 4.29, 9.64], [0.1, 8.99, 10.44], [0.08, 6.56, 5.77], [5.93, 5.83, 8.0], [1.98, 1.72, 9.13], [5.67, 6.43, 4.97], [3.04, 9.62, 7.65], [3.5, 0.16, 3.7], [3.14, 1.59, 1.09], [0.14, 7.62, 1.75], [2.53, 9.63, 10.24], [8.09, 4.77, 4.8], [5.82, 0.94, 1.8], [9.17, 10.06, 6.75]], "Ta": [[2.21, 1.28, 2.64], [3.65, 6.83, 4.47], [5.35, 0.85, 3.64], [10.68, 10.69, 5.58], [1.49, 8.77, 0.95], [2.52, 5.84, 10.38], [9.25, 4.64, 10.04], [5.26, 7.36, 0.89], [3.24, 10.24, 5.85], [8.48, 5.06, 2.94]], "Zr": [[3.21, 3.73, 5.15], [7.45, 2.44, 0.65], [0.04, 7.35, 3.96], [8.41, 10.62, 8.69], [5.23, 4.22, 2.31], [9.95, 0.29, 2.69], [4.44, 9.27, 9.11], [0.67, 2.51, 7.74], [3.78, 2.06, 9.89], [9.17, 7.74, 0.67], [6.73, 7.72, 3.7], [7.42, 10.26, 5.56], [1.09, 10.11, 8.8], [5.42, 4.79, 9.65], [0.38, 3.74, 2.13], [5.58, 1.99, 6.85], [6.67, 5.17, 6.25], [7.1, 10.16, 1.19], [10.58, 6.68, 7.67], [7.3, 7.3, 8.64], [8.56, 2.67, 5.14]]}}, "density": {"method": "The volume that VASP's r²SCAN+rVV10 gave after the learned potential's quench.", "known_error": "It was 4% from the measured density (root mean square) in 45 oxide glasses and dense films.", "g_per_cm3": 6.42}, "thermal_conductivity": {"method": "Calculated by the harmonic theory of Allen and Feldman, in r²SCAN+rVV10 without spin, by our plane-wave PAW DFT code. That relaxed the cell's atoms again at its volume, to 0.003 eV/Å, and found its force constants by perturbation theory, at 500 eV and Γ. They were interpolated to 4×4×4 wavevectors, with the long-ranged forces of the Born charges. A mode's diffusivity sums its couplings to the others by the heat flux, and we gave that sum's delta function a Gaussian's standard deviation of 1.1 meV, which is four spacings of the lower half of the modes. The modes have Bose–Einstein statistics, and the structure is frozen at every temperature. Anharmonicity, the long free paths of sound waves, any electrons' heat and a film's interfaces are left out.", "known_error": "It usually reads low, and it failed its check on films. For about 55 bulk oxide glasses at room temperature, it gave a median 0.8 of the measured value, and 0.65 to 1.1 for eight in ten. About a quarter of those were measured as diffusivities, which we multiplied by our own heat capacities. For 19 oxide and nitride films the median was 0.8 too, but that range was 0.5 to 1.6, and it predicted the changes between one laboratory's films no better than assuming none. In–Zn and In–Ga–Zn oxides read 0.45 to 0.75, and no oxide of Hf or Zr could be checked. Other temperatures are nearly unchecked, and the cold values can be much lower still, as Si₃N₄'s was at 100 K.", "at_300_k_w_per_m_k": 0.874, "along_x_y_and_z_at_300_k_w_per_m_k": [0.886, 0.914, 0.823], "by_temperature_w_per_m_k": {"100 K": 0.415, "150 K": 0.586, "200 K": 0.714, "250 K": 0.807, "300 K": 0.874, "400 K": 0.96, "500 K": 1.01, "600 K": 1.04}}, "dielectric_response": {"method": "Perturbation theory in r²SCAN+rVV10 by our DFT code, on a shifted 2×2×2 mesh, with the ions' part from the harmonic modes at Γ. One soft mode can dominate that part in a cell.", "known_error": "These weren't themselves checked against measurements. In 356 oxide cells both constants were a median 2% above those of a method in VASP, whose static constant erred by about 25% against measured oxides. That one was 1.6 to 1.8 times too high for five of nine films with much La or Zr, and only 0.4 to 0.6 of the four highest measured constants, those of Nb₂O₅, SrTa₂O₆, LaLuO₃ and a bismuth borate.", "electronic_dielectric_constant": 4.64, "static_dielectric_constant": 21.3, "mean_born_charges_e": {"O": -2.55, "Ta": 6.0, "Zr": 5.27}}, "run_times": ["r²SCAN+rVV10 relaxation, perturbation theory with a field and Allen–Feldman sums in our DFT code (98 atoms): 610 s on 16 vCPUs (AMD EPYC)."]}